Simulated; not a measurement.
{"formula": "La3AlCrS7", "space_group": "P2_1", "property": "lattice thermal conductivity", "of": {"temperature_K": 300}, "method": {"name": "the phonons' Boltzmann equation with three-phonon, four-phonon and isotope scattering but none by spins, and wave-like tunnelling between branches, on forces from r²SCAN", "program": "The DFT code, phono3py 4.13 and FourPhonon 1.3, with our own scripts for the force constants", "known_error": "In our test of r²SCAN near 300 K on 44 crystals that are bonded in three dimensions, it lay typically 13% above single crystals' measured values and 50% above polycrystals', and one in ten was off by a factor of 2. None of those was a metal or a magnet, or held hydrogen."}, "notes": ["The crystal is taken as perfectly ordered, and any mixing of its elements on one kind of site, as in a solid solution, would usually lower the conductivity, and greatly if their masses differ widely.", "The conductivity is a mean over directions, for the perfect lattice as it is at 0 K, whether or not that survives to this temperature.", "The force constants were fitted to the forces in 142 randomly displaced supercells, with Born charges found by perturbation theory with PBEsol+U, on the crystal as relaxed in that, with a U of 2.8 eV on Cr.", "The forces are those of the ferrimagnetic state that was calculated, at 0 K. Heat that the spins carry is left out, and so is their scattering of phonons. That scattering would lower the lattice's part, above all where the spins are disordered. In our test at 300 K, MnF₂, MnO and MnTe, and NiO and Fe₂O₃ with a U, came out at 0.7 to 1.4 times their measured conductivities, but Cr₂O₃ at 3.4 times.", "The strongest bonds set the cubic forces' share, which says little of a loosely held atom.", "The carriers' medians are weighted by the heat that each mode carries, and that of the free path needn't be the product of the other two. These medians follow whichever modes still carry the heat, so more scattering can raise them.", "Branches are counted from the lowest at each wavevector.", "The phonons' mesh has 105 wavevectors, and a listed mode's share of the heat is that of all its equivalent wavevectors together. The modes nearest Γ also stand for the longer waves that the mesh misses, so their shares, and those of the lowest frequencies, depend on the mesh.", "Tunnelling between branches is in the conductivity, and is left out of the shares of the heat and of the medians.", "The grains' walls are taken to scatter every phonon. The values by axis within one grain have the bulk crystal's tunnelling.", "An element's sites are numbered in the order in which the structure lists them.", "The heat capacity and the diffusivity too are the vibrations' alone.", "Wavevectors q are in the reciprocal axes of the conventional cell.", "The remaining notes are on the crystal's structure and ground state.", "r²SCAN can choose the wrong magnetic order, or give one to a crystal that really has none."], "caution": "The crystal's structure or ground state is in some doubt; see the notes after the results.", "structure": {"cell": {"a": 10.283, "b": 6.082, "c": 17.649, "beta": 90.1}, "sites": [["La", "2a", 0.0046, 0, 0.131], ["La", "2a", 0.0548, 0.4975, 0.3178], ["La", "2a", 0.2017, 0.4884, 0.5634], ["La", "2a", 0.3012, 0.9906, 0.9368], ["La", "2a", 0.4429, 0.9922, 0.1811], ["La", "2a", 0.4902, 0.4922, 0.3674], ["Al", "2a", 0.2483, 0.9126, 0.4178], ["Al", "2a", 0.2502, 0.4144, 0.0836], ["Cr", "2a", 0.2493, 0.2779, 0.7512], ["Cr", "2a", 0.2503, 0.7775, 0.7497], ["S", "2a", 0.0598, 0.4958, 0.7077], ["S", "2a", 0.0611, 0.7654, 0.4606], ["S", "2a", 0.0922, 0.9951, 0.8248], ["S", "2a", 0.0972, 0.2673, 0.0074], ["S", "2a", 0.218, 0.2694, 0.1996], ["S", "2a", 0.2233, 0.0322, 0.6392], ["S", "2a", 0.2473, 0.2773, 0.4169], ["S", "2a", 0.2471, 0.7785, 0.0834], ["S", "2a", 0.2801, 0.5316, 0.8617], ["S", "2a", 0.2818, 0.7684, 0.3022], ["S", "2a", 0.4057, 0.7684, 0.4911], ["S", "2a", 0.4098, 0.5579, 0.6786], ["S", "2a", 0.4379, 0.0584, 0.7941], ["S", "2a", 0.4391, 0.2697, 0.0425]], "relaxed_in": "r²SCAN", "starting_structure": "a calculated one from the Materials Project"}, "values": {"conductivity_W_per_m_K": 0.99, "conductivity_by_axis_W_per_m_K": {"a": 0.86, "b": 1.1, "c": 0.98}, "isotopically_pure_conductivity_W_per_m_K": 0.99, "conductivity_in_100_nm_grains_W_per_m_K": 0.79, "conductivity_by_axis_within_one_100_nm_grain_W_per_m_K": {"a": 0.69, "b": 0.95, "c": 0.72}, "frequency_below_which_heat_is_carried_in_100_nm_grains_cm-1": {"50%": 33, "90%": 103}, "percent_of_heat_by_the_lowest_three_branches_in_100_nm_grains": 64, "lattice_thermal_diffusivity_mm2_per_s": 0.6, "isochoric_heat_capacity_MJ_per_m3_K": 1.64, "heat_carriers": {"median_free_path_nm": 31, "median_speed_km_per_s": 2.5, "median_lifetime_ps": 11, "percent_of_heat_capacity_that_carries_half_the_heat": 0.28}, "frequency_below_which_heat_is_carried_cm-1": {"50%": 31, "90%": 79}, "percent_of_heat_by_frequency_cm-1": {"0 to 20": 17, "20 to 40": 51, "40 to 60": 18, "60 to 80": 4, "80 to 100": 2, "100 to 120": 2, "120 to 140": 1, "over 140": 5}, "percent_of_heat_by_branch": {"1": 25, "2": 28, "3": 19, "4": 4, "5": 7, "6": 1, "7 to 144": 16}, "modes_that_carry_the_most_heat": [{"branch": 3, "at": "q = (0, 0, 1/3)", "equivalent_wavevectors": 2, "frequency_cm-1": 31, "speed_km_per_s": 4.5, "lifetime_ps": 20, "percent_of_heat": 7.3}, {"branch": 2, "at": "q = (1/5, 0, 0)", "equivalent_wavevectors": 2, "frequency_cm-1": 19, "speed_km_per_s": 2.8, "lifetime_ps": 37, "percent_of_heat": 4.9}, {"branch": 3, "at": "q = (0, 1/7, 0)", "equivalent_wavevectors": 2, "frequency_cm-1": 32, "speed_km_per_s": 3.9, "lifetime_ps": 14, "percent_of_heat": 4.8}, {"branch": 1, "at": "q = (0, 0, 1/3)", "equivalent_wavevectors": 2, "frequency_cm-1": 17, "speed_km_per_s": 2.8, "lifetime_ps": 35, "percent_of_heat": 4.8}, {"branch": 2, "at": "q = (0, 0, 1/3)", "equivalent_wavevectors": 2, "frequency_cm-1": 18, "speed_km_per_s": 2.7, "lifetime_ps": 35, "percent_of_heat": 4.7}, {"branch": 5, "at": "q = (0, 1/7, 1/3)", "equivalent_wavevectors": 4, "frequency_cm-1": 46, "speed_km_per_s": 3.9, "lifetime_ps": 8.1, "percent_of_heat": 4.4}, {"branch": 3, "at": "q = (1/5, 0, 0)", "equivalent_wavevectors": 2, "frequency_cm-1": 31, "speed_km_per_s": 4.2, "lifetime_ps": 12, "percent_of_heat": 3.7}, {"branch": 2, "at": "q = (1/5, 1/7, 0)", "equivalent_wavevectors": 4, "frequency_cm-1": 28, "speed_km_per_s": 2.6, "lifetime_ps": 14, "percent_of_heat": 3.3}], "heat_capacity_weighted_anharmonic_linewidth_percent_of_frequency": 3.3, "cubic_forces_at_classical_thermal_displacements_percent_of_harmonic": 18, "four_phonon_percent_of_heat_carrying_phonons_scattering": 8, "tunnelling_percent_of_conductivity": 30}, "ground_state": {"method": "r²SCAN", "program": "dft", "energy_above_hull_meV_per_atom": 0, "magnetic_order": "ferrimagnetic", "kind_of_order_is_decided_in_this_method": false}, "notes_on_the_results": {"notes": ["The conductivity would be 7% higher without four-phonon scattering, and unchanged in the relaxation-time approximation.", "Our own correction for the longest sound waves, which phono3py's mesh samples poorly, gives 17% of the conductivity.", "Tunnelling isn't calculated again for the mean values without four-phonon scattering, with one isotope of each element and in grains, but is held at 0.30 W/(m K).", "By the fitted force constants, the lowest optical mode at Γ is 42 cm⁻¹, with 73% of its kinetic energy on La (19% on La1 and 16% on La6) and 22% on S; and the lowest mode of the waves that double the cell, at q = (0, 0, 1/2), is 25 cm⁻¹, with 59% of its kinetic energy on La (12% on La4 and 12% on La1) and 30% on S. Under 40 cm⁻¹ the fit can be off by tens of cm⁻¹, and can hide a weak instability.", "A separate calculation of its harmonic spectrum, by frozen waves, found no imaginary mode at its own wavevectors.", "The remaining notes are on the crystal's structure and ground state.", "The crystal's relaxation began in space group P6_3 with 24 atoms in the primitive cell, and didn't keep that symmetry.", "The magnetic order is undecided, since the states that were compared may fill their orbitals differently. Its opposed Cr moments are equal, as in an antiferromagnet, and it counts as ferrimagnetic only because no symmetry relates their sites.", "Against the structure on which the magnetic orders were first compared, the lowest one's relaxation shifts atoms by up to 0.22 Å.", "Without a U, the gap in r²SCAN of a compound with moments on an open d shell can be several times too narrow."]}, "run_times": {"this_property": ["Drawing of randomly displaced supercells: 11 s on 4 vCPUs (AMD EPYC).", "r²SCAN single point, 138 runs (spin-polarised): from 63 s (144 atoms, 2 k-points) to 6.3 min (240 atoms, 2 k-points) on 16 vCPUs (AMD EPYC), summing to 6.6 h.", "r²SCAN single point, 8 runs (240 atoms, spin-polarised): from 3.7 min (3 k-points) to 11 min (2×2×2 k-mesh) on 32 vCPUs, summing to 52 min.", "PBEsol+U single point, 3 runs (48 atoms, spin-polarised): from 31 s (12 k-points) to 1.7 min (40 k-points) on 16 vCPUs (AMD EPYC), summing to 2.8 min.", "PBEsol+U search for the lowest filling of the orbitals (48 atoms, 4 k-points, spin-polarised, light settings): 4.9 min on 4 vCPUs (AMD EPYC).", "PBEsol+U relaxation (48 atoms, 12 k-points, spin-polarised, 7 steps): 83 s on 16 vCPUs (AMD EPYC).", "PBEsol+U single point with band energies, 2 runs (48 atoms, 40 k-points, spin-polarised): 3.1 min (bands at 36 k-points) and 3.2 min (bands at 47 k-points) on 16 vCPUs (AMD EPYC).", "PBEsol+U DFPT permittivity and Born charges with their ground state (48 atoms, 24 k-points, 64-point k-mesh for the field's response in a reduced basis, spin-polarised): 20 min on 32 vCPUs (AMD EPYC).", "phono3py and FourPhonon, phonon Boltzmann transport with three-phonon scattering and randomly sampled four-phonon processes, after a fit of force constants to given forces (48 atoms, 105 three-phonon q-points): 98 min on 16 vCPUs (Intel Xeon).", "Together these used 173 vCPU-hours."]}}